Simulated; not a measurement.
{"formula": "La3Mg7In2", "space_group": "R-3m", "property": "optical response and colour of a metal", "method": {"name": "r²SCAN", "program": "dft", "known_error": "In our tests on 21 metals, its reflectance near 633 nm missed the measured one by 4 percentage points in the median, but by 19 to 28 in copper, TiN and AuAl₂, and in an earlier test by 38 in VN."}, "notes": ["The spectrum is that of independent particles, without local fields or spin–orbit coupling. The free electrons' damping isn't calculated, but taken as 0.1 eV. The transitions between bands are smeared by 0.1 eV, and their lifetimes, which would smooth peaks and dips, are left out.", "A reflectance is a flat surface's at normal incidence, and the colour is that of its mirror reflection in daylight. They and ε are means over polarisations. The film is free-standing and has that mean ε, and the sunlight is AM1.5G. The sphere is far smaller than the wavelength, and a value for a range is a mean over photon energy.", "r²SCAN misplaces the f levels of La, so the transitions from or to them are unreliable.", "The lowest plasmon is taken as the first energy at which ε₁ rises through zero with an ε₂ under 2, or under 5 if that zero is sharp. The strongest peak of energy loss can lie far higher. Over 8 eV ε₁ often grazes zero, so the plasmon can be many eV wide, and another zero could have counted. Its energy hasn't been tested against measurement."], "structure": {"cell": {"a": 6.183, "c": 29.538}, "sites": [["La", "3a", 0, 0, 0], ["La", "6c", 0, 0, 0.1448], ["Mg", "3b", 0, 0, 0.5], ["Mg", "18h", 0.1651, 0.8349, 0.2522], ["In", "6c", 0, 0, 0.3343]], "relaxed_in": "r²SCAN", "starting_structure": "a calculated one from the Alexandria database"}, "values": {"unscreened_plasma_energy_of_free_electrons_eV": 3.02, "least_unscreened_plasma_energy_over_polarisations_eV": 2.92, "polarisation_of_plasmon_and_onset": "none, as they are those of the mean ε", "lowest_plasmon_eV": 10.79, "interband_onset_eV": null, "reflectance_percent": {"450 nm": 59, "550 nm": 65, "633 nm": 68, "650 nm": 68}, "permittivity_at_633_nm": {"ε1": -13, "ε2": 20}, "interband_ε2": {"0.5 eV": 78, "0.75 eV": 47, "1 eV": 42, "1.25 eV": 37, "1.5 eV": 32, "2 eV": 18, "3 eV": 9.4, "5 eV": 4.4}, "plasmonic_quality_−ε1/ε2_at_633_nm": 0.64, "colour_CIELAB": {"L*": 85, "a*": 0, "b*": 5, "C*": 5}, "sunlight_absorbed_by_an_opaque_piece_percent": 34, "daylight_through_a_10_nm_film_percent": 25, "width_of_hyperbolic_range_eV": 0.0, "absorption_of_a_small_sphere_in_water_um2_per_um3": {"400 to 700 nm": 19, "700 to 1350 nm": 4.1}, "mean_interband_ε2_from_800_to_2500_nm": 44}, "ground_state": {"method": "r²SCAN", "program": "dft", "energy_above_hull_meV_per_atom": 100, "magnetic_order": "none"}, "notes_on_the_results": {"notes": ["The free electrons' plasma energy is 3.02 eV (2.9 across c and 3.2 along c). With the transitions between bands, the lowest plasmon lies at 10.79 eV, where the mean ε₁ rises through zero and ε₂, with the free electrons' part, is 0.20.", "The mean ε₂ of the transitions between bands is already over 1 at 0.3 eV, the lowest energy that is looked at, so no onset is given. A clear window, in which it stays under 1 just above the plasmon, is looked for only where the plasmon lies under 5 eV.", "At 633 nm, depending on the polarisation, it reflects 67% across c and 70% along c, a contrast of 4 points by the unrounded values.", "The absorption of a small sphere of it in water has no strong, clear peak between 0.5 and 5 eV, but rises to 95 μm² per μm³ by 5 eV. The sphere's plasmon needs ε₁ near −3.5 and a small ε₂.", "From 0.94 eV to 1.01 eV, ε₁ is negative for one polarisation and positive for another. But to count as hyperbolic it has to be larger in size than ε₂ in both, and no such range is 0.05 eV wide. Within that stretch it comes nearest at 0.96 eV, where ε is −5.7 + 44i across c and 0.74 + 41i along c."]}, "run_times": {"this_property": ["r²SCAN single point with independent-particle optics (12 atoms, 196 k-points, 194 bands, k·p interpolation between the k-points): 2.6 min on 4 vCPUs (Intel Xeon)."]}}